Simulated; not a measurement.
{"series": "Core levels of compounds of Ru, as free molecules", "what_changes": "the ligands", "about": "These values are gathered from the members' own records, and the series may have further members that aren't given here. A pair of members is compared in the methods that have both. The methods disagree on it if two put it in opposite orders, each by more than any stated margin, and it's otherwise too close to tell if one is within that margin. Signs are counted likewise. A percentage is null where the mean size is within the margin. Agreement between methods doesn't show that they're right.", "quantities": [{"quantity": "Ru 3d5/2 binding energy from the vacuum level, in eV", "methods_and_checks": ["Plane-wave PAW DFT in VASP 6.6.1, as the difference of total energies with and without a core hole, corrected on a surface for the hole's periodic images. Each functional takes the same structure, which r²SCAN+rVV10 in our DFT code relaxed, mostly from a learned potential's proposal. Each element's binding energies are tied to one measured line, so the functionals' agreement on their size shows little, and it's their changes between members that test them. The runs have a frozen core, and on our test molecules r²SCAN's 2p shifts of Al, Si, P and S were on average 6 to 7% larger than all-electron PySCF's, by up to 0.6 eV, and some metals' were off by as large a share or more. A small shift whose initial- and final-state parts nearly cancel can be off by a larger one. A member with unlike atoms of an element gives the sort that its note names. Unless the quantity names an element, that atom can be of another element from one member to the next, as the one that binds comes first. Outside metals each face has its own zero, its vacuum level, so a change of binding energy between faces includes that of their potentials, and spectra wouldn't show it as it stands. Members can differ in their site and coverage, and their own records have the known errors."], "members": [{"member": "RuO4", "note": "3d5/2 of Ru bonded to 4 O; its own record has a doubt; its sort is unchecked against measurements", "r²SCAN": 295.65, "HSE06": 296.21, "RPBE": 294.88, "PBEsol": 294.84}, {"member": "RuCp2", "note": "3d5/2 of Ru bonded to 10 C; its sort is unchecked against measurements", "r²SCAN": 285.77, "HSE06": 285.77, "RPBE": 285.66, "PBEsol": 285.72}, {"member": "Ru(chd)(CO)3", "note": "3d5/2 of Ru bonded to 7 C; its sort is unchecked against measurements", "r²SCAN": 287.41, "HSE06": 287.27, "RPBE": 287.22, "PBEsol": 287.23}, {"member": "RuCpEt(CO)2", "note": "3d5/2 of Ru bonded to 8 C; its sort is unchecked against measurements", "r²SCAN": 287.28, "HSE06": 287.19, "RPBE": 287.07, "PBEsol": 287.08}, {"member": "Ru(dmbd)(CO)3", "note": "3d5/2 of Ru bonded to 7 C; its sort is unchecked against measurements", "r²SCAN": 287.4, "HSE06": 287.26, "RPBE": 287.21, "PBEsol": 287.22}, {"member": "Ru(C6H6)(chd)", "note": "3d5/2 of Ru bonded to 10 C; its sort is unchecked against measurements", "r²SCAN": 285.35, "HSE06": 285.27, "RPBE": 285.29, "PBEsol": 285.33}, {"member": "Ru(EtCp)2", "note": "3d5/2 of Ru bonded to 10 C; its sort is unchecked against measurements", "r²SCAN": 285.48, "HSE06": 285.49, "RPBE": 285.37, "PBEsol": 285.43}, {"member": "Ru(EtCp)(dmpd)", "note": "3d5/2 of Ru bonded to 10 C; its sort is unchecked against measurements", "r²SCAN": 285.61, "HSE06": 285.62, "RPBE": 285.5, "PBEsol": 285.53}], "agreement": {"margin": 0.1, "all methods": {"on_each_member's_sign": {"agree": 8, "disagree": 0}, "on_each_pair's_order": {"agree": 23, "disagree": 0, "too_close_to_tell": 5}}, "HSE06 against r²SCAN": {"on_each_member's_sign": {"agree": 8, "disagree": 0}, "on_each_pair's_order": {"agree": 25, "disagree": 0, "too_close_to_tell": 3}, "mean_difference": 0.0162, "mean_absolute_difference_as_percent_of_the_mean_size": 0.0, "mean_absolute_difference_in_changes_between_members_as_percent_of_their_mean_size": 6.8}, "RPBE against r²SCAN": {"on_each_member's_sign": {"agree": 8, "disagree": 0}, "on_each_pair's_order": {"agree": 26, "disagree": 0, "too_close_to_tell": 2}, "mean_difference": -0.219, "mean_absolute_difference_as_percent_of_the_mean_size": 0.1, "mean_absolute_difference_in_changes_between_members_as_percent_of_their_mean_size": 6.5}, "PBEsol against r²SCAN": {"on_each_member's_sign": {"agree": 8, "disagree": 0}, "on_each_pair's_order": {"agree": 25, "disagree": 0, "too_close_to_tell": 3}, "mean_difference": -0.196, "mean_absolute_difference_as_percent_of_the_mean_size": 0.1, "mean_absolute_difference_in_changes_between_members_as_percent_of_their_mean_size": 7.6}}}, {"quantity": "O 1s binding energy from the vacuum level, in eV", "methods_and_checks": ["Plane-wave PAW DFT in VASP 6.6.1, as the difference of total energies with and without a core hole, corrected on a surface for the hole's periodic images. Each functional takes the same structure, which r²SCAN+rVV10 in our DFT code relaxed, mostly from a learned potential's proposal. Each element's binding energies are tied to one measured line, so the functionals' agreement on their size shows little, and it's their changes between members that test them. The runs have a frozen core, and on our test molecules r²SCAN's 2p shifts of Al, Si, P and S were on average 6 to 7% larger than all-electron PySCF's, by up to 0.6 eV, and some metals' were off by as large a share or more. A small shift whose initial- and final-state parts nearly cancel can be off by a larger one. A member with unlike atoms of an element gives the sort that its note names. Unless the quantity names an element, that atom can be of another element from one member to the next, as the one that binds comes first. Outside metals each face has its own zero, its vacuum level, so a change of binding energy between faces includes that of their potentials, and spectra wouldn't show it as it stands. Members can differ in their site and coverage, and their own records have the known errors."], "members": [{"member": "RuO4", "note": "1s of O bonded to Ru; its sort is unchecked against measurements", "r²SCAN": 539.31, "HSE06": 539.38, "RPBE": 539.15, "PBEsol": 539.41}, {"member": "Ru(chd)(CO)3", "note": "1s of O bonded to C; its sort is unchecked against measurements", "r²SCAN": 539.18, "HSE06": 539.25, "RPBE": 539.0, "PBEsol": 539.19}, {"member": "RuCpEt(CO)2", "note": "1s of O bonded to C; its sort is unchecked against measurements", "r²SCAN": 538.78, "HSE06": 538.85, "RPBE": 538.61, "PBEsol": 538.8}, {"member": "Ru(dmbd)(CO)3", "note": "1s of O bonded to C; its sort is unchecked against measurements", "r²SCAN": 539.18, "HSE06": 539.25, "RPBE": 538.99, "PBEsol": 539.19}], "agreement": {"margin": 0.1, "all methods": {"on_each_member's_sign": {"agree": 4, "disagree": 0}, "on_each_pair's_order": {"agree": 5, "disagree": 0, "too_close_to_tell": 1}}, "HSE06 against r²SCAN": {"on_each_member's_sign": {"agree": 4, "disagree": 0}, "on_each_pair's_order": {"agree": 5, "disagree": 0, "too_close_to_tell": 1}, "mean_difference": 0.07, "mean_absolute_difference_as_percent_of_the_mean_size": 0.0, "mean_absolute_difference_in_changes_between_members_as_percent_of_their_mean_size": 0.0}, "RPBE against r²SCAN": {"on_each_member's_sign": {"agree": 4, "disagree": 0}, "on_each_pair's_order": {"agree": 5, "disagree": 0, "too_close_to_tell": 1}, "mean_difference": -0.175, "mean_absolute_difference_as_percent_of_the_mean_size": 0.0, "mean_absolute_difference_in_changes_between_members_as_percent_of_their_mean_size": 6.3}, "PBEsol against r²SCAN": {"on_each_member's_sign": {"agree": 4, "disagree": 0}, "on_each_pair's_order": {"agree": 5, "disagree": 0, "too_close_to_tell": 1}, "mean_difference": 0.035, "mean_absolute_difference_as_percent_of_the_mean_size": 0.0, "mean_absolute_difference_in_changes_between_members_as_percent_of_their_mean_size": 17.6}}}, {"quantity": "C 1s binding energy from the vacuum level, in eV", "methods_and_checks": ["Plane-wave PAW DFT in VASP 6.6.1, as the difference of total energies with and without a core hole, corrected on a surface for the hole's periodic images. Each functional takes the same structure, which r²SCAN+rVV10 in our DFT code relaxed, mostly from a learned potential's proposal. Each element's binding energies are tied to one measured line, so the functionals' agreement on their size shows little, and it's their changes between members that test them. The runs have a frozen core, and on our test molecules r²SCAN's 2p shifts of Al, Si, P and S were on average 6 to 7% larger than all-electron PySCF's, by up to 0.6 eV, and some metals' were off by as large a share or more. A small shift whose initial- and final-state parts nearly cancel can be off by a larger one. A member with unlike atoms of an element gives the sort that its note names. Unless the quantity names an element, that atom can be of another element from one member to the next, as the one that binds comes first. Outside metals each face has its own zero, its vacuum level, so a change of binding energy between faces includes that of their potentials, and spectra wouldn't show it as it stands. Members can differ in their site and coverage, and their own records have the known errors."], "members": [{"member": "RuCp2", "note": "1s of C bonded to H, 2 C and Ru; its sort is unchecked against measurements", "r²SCAN": 290.08, "HSE06": 290.17, "RPBE": 290.02, "PBEsol": 290.22}, {"member": "Ru(chd)(CO)3", "note": "1s of C bonded to 2 H and 2 C; its sort is unchecked against measurements", "r²SCAN": 290.6, "HSE06": 290.58, "RPBE": 290.52, "PBEsol": 290.66}, {"member": "RuCpEt(CO)2", "note": "1s of C bonded to H, 2 C and Ru; its sort is unchecked against measurements", "r²SCAN": 290.77, "HSE06": 290.84, "RPBE": 290.67, "PBEsol": 290.87}, {"member": "Ru(dmbd)(CO)3", "note": "1s of C bonded to 2 H, C and Ru; its sort is unchecked against measurements", "r²SCAN": 289.83, "HSE06": 289.82, "RPBE": 289.76, "PBEsol": 289.96}, {"member": "Ru(C6H6)(chd)", "note": "1s of C bonded to H, 2 C and Ru; only 6 of the 10 such atoms; its sort is unchecked against measurements", "r²SCAN": 290.29, "HSE06": 290.4, "RPBE": 290.18, "PBEsol": 290.36}, {"member": "Ru(EtCp)2", "note": "1s of C bonded to H, 2 C and Ru; only 4 of the 8 such atoms; its sort is unchecked against measurements", "r²SCAN": 289.76, "HSE06": 289.85, "RPBE": 289.69, "PBEsol": 289.9}, {"member": "Ru(EtCp)(dmpd)", "note": "1s of C bonded to H, 2 C and Ru; only 2 of the 5 such atoms; its sort is unchecked against measurements", "r²SCAN": 289.78, "HSE06": 289.86, "RPBE": 289.72, "PBEsol": 289.91}], "agreement": {"margin": 0.1, "all methods": {"on_each_member's_sign": {"agree": 7, "disagree": 0}, "on_each_pair's_order": {"agree": 18, "disagree": 0, "too_close_to_tell": 3}}, "HSE06 against r²SCAN": {"on_each_member's_sign": {"agree": 7, "disagree": 0}, "on_each_pair's_order": {"agree": 18, "disagree": 0, "too_close_to_tell": 3}, "mean_difference": 0.0586, "mean_absolute_difference_as_percent_of_the_mean_size": 0.0, "mean_absolute_difference_in_changes_between_members_as_percent_of_their_mean_size": 11.9}, "RPBE against r²SCAN": {"on_each_member's_sign": {"agree": 7, "disagree": 0}, "on_each_pair's_order": {"agree": 18, "disagree": 0, "too_close_to_tell": 3}, "mean_difference": -0.0786, "mean_absolute_difference_as_percent_of_the_mean_size": 0.0, "mean_absolute_difference_in_changes_between_members_as_percent_of_their_mean_size": 4.7}, "PBEsol against r²SCAN": {"on_each_member's_sign": {"agree": 7, "disagree": 0}, "on_each_pair's_order": {"agree": 18, "disagree": 0, "too_close_to_tell": 3}, "mean_difference": 0.11, "mean_absolute_difference_as_percent_of_the_mean_size": 0.0, "mean_absolute_difference_in_changes_between_members_as_percent_of_their_mean_size": 8.0}}}]}